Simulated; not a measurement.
{"title": "an adsorbed IrF₄ taking F from the terrace, and leaving as IrF₅, on Ir(111) with 4 F on the cell's terrace", "sort": "a metal adatom's uptake of a ligand, and its desorption", "process": "chemical etching, by neutral molecules or atoms in a vacuum, with no ions, light or solvent", "equation": "*IrF₄ + *F → IrF₅(g)", "notation": "A star marks an atom or group that is bound to the metal, and (g) one molecule in the gas. The adatom is written with every ligand that touches it, whether or not that also touches the terrace.", "surface": "Ir(111), with one Ir adatom as *IrF₄, and 4 further F on the terrace in each cell (3.9 per nm²). A learned potential relaxed 240 arrangements, and DFT 3 of the lowest that have just those ligands on the adatom, a further F near it and a whole terrace. The lowest that kept those ligands and the terrace in DFT began the search for paths. But the energies count from a form that r²SCAN+rVV10 puts about 0.14 eV lower. It came from a later check, which compared the minima that DFT had already met with any new ones that a learned potential proposed and DFT relaxed, with the further F at any distance. Another may be lower still.", "series": [{"series": "A metal's adatom takes a ligand from the terrace and desorbs (the element that it takes: F; the atoms of that element that it already has: 4; its other ligands, which are O atoms: 0; the atoms of that element on the cell's terrace: 4)", "what_changes": "the metal and its face", "here": "Ir on Ir(111)"}, {"series": "A metal's adatom takes a ligand from the terrace and desorbs (the metal and its face: Ir on Ir(111); the element that it takes: F; its other ligands, which are O atoms: 0; the atoms of that element on the cell's terrace: 4)", "what_changes": "the atoms of that element that it already has", "here": 4}, {"series": "A metal's adatom takes a ligand from the terrace and desorbs (the metal and its face: Ir on Ir(111); the element that it takes: F; the atoms of that element that it already has: 4; its other ligands, which are O atoms: 0)", "what_changes": "the atoms of that element on the cell's terrace", "here": 4}], "method": {"slab": "The slab was cut from the bulk crystal, with 4 atomic layers. The lowest 2 are held at the bulk's places. For this record DFT relaxed all but the 32 held atoms of the slab's 73 (Ir₆₅F₈), in a periodic cell of 10.84 by 10.84 Å at 120° (1.02 nm²) that is 22.5 Å high.", "dft": "Plane-wave PAW DFT, with a cutoff of 570 eV (around which the plane waves fade out), a 3×3 mesh of k-points shifted from Γ by 0.5 and 0.5 of a step, Gaussian smearing of 0.2 eV and a dipole correction. Each gas is one molecule in a box, at the same cutoff. Structures were converged on r²SCAN+rVV10's own forces, to 0.03 eV/Å unless a doubt says otherwise, by our optimiser, in which a learned potential only chooses the next point. Each energy is then a single point with a search for lower electronic states, magnetic ones included. The values in rev-vdW-DF2 and RPBE are such single points on r²SCAN+rVV10's structures, and not those methods' own minima or saddles. RPBE has no dispersion term, so can put a state that dispersion binds, as it does a large adsorbed molecule, far too high.", "search": "Paths were searched with the potential PET-MAD (PET-MAD-S 1.6, learned from r²SCAN without spin), with D3(BJ) added. From 2 choices of reacting atoms it relaxed 382 poses with the bonds half made, tried to climb from 15 of them to saddles, and drove the bonds from 40 other starts, and found 40 paths, repeats included. The choices were of these sorts: with F pulled along the terrace; with F pulled off the terrace. 3 of the lowest paths were then tried in DFT. The record gives the lowest, preferring those without side reactions. Each saddle has a negative curvature in DFT, and was followed down on both sides. A lower path, or another reaction altogether, may exist. Beside those counts, a second search from 46 new starts, with another learned potential, offered DFT no further path. A further search with the first potential set a terrace's F down all around the group, and pulled it in from 7 places where it came to rest. That gave no path, or none that looked clearly better, for DFT to follow. The path leaves out a move of over 1 Å on the terrace. So a learned potential tried 246 hops, turns and uptakes, in search of a whole route, with any minima that the terrace's symmetry or an exchange of like atoms relates taken as one. DFT sized 1 route, by a few steps of relaxation at new minima, and across the proposed modes of new saddles.", "zero_point_terms": "They are harmonic, from the vibrations of 8 atoms at and around the reacting bonds, with all the others held.", "warnings": "The optimiser's points go through the program's interface for dynamics, which can warn of a trajectory's energy whenever the search jumps to an unrelated structure. A real change of electronic state at a given structure shows against its single point, and is then listed as a doubt."}, "known_errors": ["This sort of step hasn't been checked against measurements. In a related check of 14 measured bonds of H, O, Cl and I atoms to metals, r²SCAN+rVV10 overbound by a mean 12% (28% in the four with a halogen), where RPBE erred by 5%.", "In 25 such steps whose site and path were searched again, from other seeds and harder, the barrier moved by a mean 0.09 eV (16%). It fell by 0.1 to 0.2 eV in four, and rose by 0.1 to 0.5 eV in six. ", "Energies are electronic ones, extrapolated to no smearing, with no zero-point, thermal or entropy terms and no spin–orbit coupling. They hold for this slab and coverage, and the slab's size wasn't varied for this case.", "The adatom stands for one that a step edge, an ion or earlier etching has supplied, and the cost of making it isn't included. Real metals often etch through a thicker reacted layer, or as dimers and trimers, which weren't calculated.", "In tests on other adsorbates, a slab of six planes bound them more strongly than this one, by a mean 0.11 eV in r²SCAN+rVV10 (5% for CO)."], "doubts": ["The leaving molecule has an open shell, for which semilocal DFT without spin–orbit coupling is less sure. That bears only on the energies to the gas."], "reacting_bonds": {"mechanism_searched": "The adatom binds one more F, which may also stay bound to the terrace. The path ends at the adsorbed IrF₅, if that has a minimum, and the desorption is then given only as an energy.", "bonds_to_form": ["Ir65–F70"], "bonds_free_to_break_or_stay": ["Ir50–F70"]}, "outcome": "One saddle was found on the path. The step's largest rise is from the surface before the step to the products apart. At the path's end the new ligand is on 1 terrace atom.", "values": [{"quantity": "barrier", "definition": "The energy of the saddle less that of the surface before the step. The path itself starts 0.18 eV above the latter, and no saddle between those two was converged.", "eV": {"rev-vdW-DF2": 0.82, "RPBE": 0.65}, "zero_point_term_to_add_eV": {"r²SCAN+rVV10": -0.03}}, {"quantity": "reverse barrier", "definition": "The energy of the saddle less that of the path's end.", "eV": {"r²SCAN+rVV10": 0.46, "rev-vdW-DF2": 0.43, "RPBE": 0.43}, "agreement": "The slab's 2 methods with dispersion span 0.03 eV, or 7% of r²SCAN+rVV10's value.", "zero_point_term_to_add_eV": {"r²SCAN+rVV10": -0.03}}, {"quantity": "largest rise", "definition": "Each method's own largest rise from one state to a later one, between the reactants and the products, among the states that it calculated. In r²SCAN+rVV10 it's from the surface before the step to the products apart.", "eV": {"r²SCAN+rVV10": 4.18, "rev-vdW-DF2": 3.52, "RPBE": 1.79}, "agreement": "The slab's 2 methods with dispersion span 0.66 eV, or 16% of r²SCAN+rVV10's value.", "zero_point_term_to_add_eV": {"r²SCAN+rVV10": -0.02}}, {"quantity": "reaction energy", "definition": "The energy of the products apart less that of the surface before the step. It's negative where the step releases energy. The surface after is the lowest of 4 relaxed forms.", "eV": {"r²SCAN+rVV10": 4.18, "rev-vdW-DF2": 3.52, "RPBE": 1.79}, "agreement": "The slab's 2 methods with dispersion agree on the sign, and span 0.66 eV, or 16% of r²SCAN+rVV10's value. RPBE, without dispersion, has the same sign as r²SCAN+rVV10.", "zero_point_term_to_add_eV": {"r²SCAN+rVV10": -0.02}}, {"quantity": "reaction energy before anything leaves", "definition": "The energy of the path's end less that of the surface before the step. The path's end may not be the adsorbed product's lowest form.", "eV": {"r²SCAN+rVV10": 0.43, "rev-vdW-DF2": 0.39, "RPBE": 0.22}, "agreement": "The slab's 2 methods with dispersion agree on the sign, and span 0.04 eV, or 9% of r²SCAN+rVV10's value. RPBE, without dispersion, has the same sign as r²SCAN+rVV10.", "zero_point_term_to_add_eV": {"r²SCAN+rVV10": 0.0}}, {"quantity": "desorption energy of what leaves", "definition": "The energy of the products apart less that of the path's end. It includes the surface's relaxation afterwards, and no barrier to it was searched for. The path's end may not be the adsorbed product's lowest form.", "eV": {"r²SCAN+rVV10": 3.75, "rev-vdW-DF2": 3.13, "RPBE": 1.57}, "agreement": "The slab's 2 methods with dispersion agree on the sign, and span 0.62 eV, or 17% of r²SCAN+rVV10's value. RPBE, without dispersion, has the same sign as r²SCAN+rVV10.", "zero_point_term_to_add_eV": {"r²SCAN+rVV10": -0.02}}, {"quantity": "reaction energy to the lowest adsorbed product found", "definition": "The energy of the lowest adsorbed product found, less that of the surface before the step. It came from a later check, which compared the minima that DFT had already met with any new ones that a learned potential proposed and DFT relaxed. No path to it is given. In it the adatom is on 2 terrace atoms, and has F at 1.89 Å (clear of the terrace), F at 1.96 Å (on 1 terrace atom), F at 1.98 Å (on 1 terrace atom), F at 2.01 Å (on 1 terrace atom) and F at 2.01 Å (on 1 terrace atom).", "eV": {"r²SCAN+rVV10": 0.21, "rev-vdW-DF2": 0.23, "RPBE": 0.18}, "agreement": "The slab's 2 methods with dispersion agree on the sign, and span 0.02 eV, or 10% of r²SCAN+rVV10's value. RPBE, without dispersion, has the same sign as r²SCAN+rVV10."}, {"quantity": "desorption energy from the lowest adsorbed product found", "definition": "The energy of the products apart less that of this adsorbed product. No barrier to it was searched for.", "eV": {"r²SCAN+rVV10": 3.97, "rev-vdW-DF2": 3.29, "RPBE": 1.6}, "agreement": "The slab's 2 methods with dispersion agree on the sign, and span 0.68 eV, or 17% of r²SCAN+rVV10's value. RPBE, without dispersion, has the same sign as r²SCAN+rVV10."}], "rate_constants": {"about": "log₁₀ of rates in s⁻¹ over one saddle at one site, by harmonic transition-state theory. Each takes its method's energies, and r²SCAN+rVV10's quantum vibrations of the atoms that the zero-point terms cover, with those under 50 cm⁻¹ raised to that. The spread is that of the methods with dispersion. It isn't the whole error, since tunnelling, other paths, anharmonic motion and the other atoms' entropy are left out. None is given where a barrier is too low for the theory, or from a molecule that the method binds by under 3kT. They haven't been checked against measurements, and aren't rates of growth or etching.", "tables": [{"of": "From the surface before the step over the saddle. The products lie above this saddle, so the whole step can be far slower.", "rates": [{"celsius": 25, "log10_per_second": {"r²SCAN+rVV10": -1.5, "rev-vdW-DF2": -0.5, "RPBE": 2.4}, "spread_in_decades": 1.0}, {"celsius": 250, "log10_per_second": {"r²SCAN+rVV10": 4.8, "rev-vdW-DF2": 5.4, "RPBE": 7.0}, "spread_in_decades": 0.6}, {"celsius": 600, "log10_per_second": {"r²SCAN+rVV10": 8.2, "rev-vdW-DF2": 8.6, "RPBE": 9.5}, "spread_in_decades": 0.4}]}, {"of": "Backwards from the path's end over the saddle.", "rates": [{"celsius": 25, "log10_per_second": {"r²SCAN+rVV10": 5.4, "rev-vdW-DF2": 5.9, "RPBE": 5.8}, "spread_in_decades": 0.5}, {"celsius": 250, "log10_per_second": {"r²SCAN+rVV10": 8.7, "rev-vdW-DF2": 8.9, "RPBE": 8.9}, "spread_in_decades": 0.2}, {"celsius": 600, "log10_per_second": {"r²SCAN+rVV10": 10.4, "rev-vdW-DF2": 10.6, "RPBE": 10.5}, "spread_in_decades": 0.2}]}]}, "notes": ["In the surface after the step the other adsorbed F atoms are in the lowest arrangement that was relaxed for this record, so the energies to the gas include their rearranging."], "states": {"about": "All of these are r²SCAN+rVV10's, unless a key names another method. An atom's number is its place in the cell, and a bonded neighbour is any atom within about 1.3 times the sum of the covalent radii, which at a saddle can be a mere contact. Energies count from the surface before the step, with any arriving gas far away. An imaginary wavenumber is from DFT's curvature along a direction that the optimiser's model gave, so its size is a lower limit. Atoms' moments are Hirshfeld's. Where a molecule has no bound empty level, its LUMO is a state of its box. A d band's centre is taken from 10 eV below the Fermi level to 5 eV above. The dipole is the whole cell's, and is positive where its positive end is on top.", "in_order": [{"state": "the surface before the step", "is": "a minimum", "energy_eV": 0.0, "lengths_Å": {"Ir65–F70": 3.96, "Ir50–F70": 1.92}, "bonded_neighbours_Å": {"Ir50": "F70 1.92, 9 Ir at 2.66 to 2.77", "Ir65": "F66 1.88, F67 1.98, F68 2.01, F69 2.01, Ir53 2.50, Ir54 2.72", "F70": "Ir50 1.92"}, "bader_charges_e": {"Ir50": 0.37, "Ir65": 1.37, "F70": -0.55}, "work_function_eV": 6.91, "d_band_centres_from_the_fermi_level_eV": {"Ir50": -2.68, "Ir65": -1.86}, "dipole_e_Å": -0.7}, {"state": "the path's start", "is": "a minimum", "energy_eV": 0.18, "lengths_Å": {"Ir65–F70": 3.51, "Ir50–F70": 1.9}, "other_bonds_since_the_reactants": "Ir51–F73, Ir53–F66 and Ir62–F71 formed, and Ir54–F67, Ir55–F73 and Ir59–F71 parted"}, {"state": "the saddle", "is": "a saddle", "lengths_Å": {"Ir65–F70": 2.53, "Ir50–F70": 2.02}, "angles_deg": {"Ir50–F70–Ir65": 110}, "imaginary_wavenumber_per_cm": 148, "bonded_neighbours_Å": {"Ir50": "F70 2.02, 9 Ir at 2.68 to 2.78", "Ir65": "F67 1.88, F66 1.94, F69 1.99, F68 2.03, Ir54 2.48, Ir53 2.74, Ir49 3.01", "F70": "Ir50 2.02"}, "bader_charges_e": {"Ir50": 0.3, "Ir65": 1.56, "F70": -0.58}, "work_function_eV": 7.33, "dipole_e_Å": -0.94, "other_bonds_since_the_reactants": "Ir51–F73, Ir53–F66 and Ir62–F71 formed, and Ir54–F67, Ir55–F73 and Ir59–F71 parted"}, {"state": "the path's end", "is": "a minimum", "energy_eV": 0.43, "lengths_Å": {"Ir65–F70": 2.01, "Ir50–F70": 2.12}, "bonded_neighbours_Å": {"Ir50": "F70 2.12, 9 Ir at 2.66 to 2.76", "Ir65": "F67 1.89, F68 1.95, F69 1.98, F66 2.01, F70 2.01, Ir54 2.54, Ir49 2.64", "F70": "Ir65 2.01, Ir50 2.12"}, "bader_charges_e": {"Ir50": 0.23, "Ir65": 1.7, "F70": -0.56}, "work_function_eV": 7.53, "dipole_e_Å": -1.06, "other_bonds_since_the_reactants": "Ir49–Ir65, Ir51–F73, Ir53–F66 and Ir62–F71 formed, and Ir53–Ir65, Ir54–F67, Ir55–F73, Ir58–F68 and Ir59–F71 parted"}, {"state": "the surface after the step", "is": "a minimum", "bonded_neighbours_Å": {"Ir50": "9 Ir at 2.66 to 2.74"}, "bader_charges_e": {"Ir50": -0.03}, "work_function_eV": 6.52, "dipole_e_Å": -0.49}, {"state": "the leaving gas", "is": "a molecule of IrF₅", "lengths_Å": {"Ir65–F70": 1.86}, "bonded_neighbours_Å": {"Ir65": "F68 1.84, F69 1.85, F67 1.85, F66 1.86, F70 1.86", "F70": "Ir65 1.86"}, "bader_charges_e": {"Ir65": 2.38, "F70": -0.45}, "moments_muB": {"molecule": 2.0, "Ir65": 1.27, "F67": 0.22, "F69": 0.22, "F70": 0.11}, "homo_lumo_gap_eV": {"r²SCAN+rVV10": 0.95}}]}, "structures": {"about": "Positions in Å of the reacting groups and the atoms that hold them, with the vacuum along +z. The minima and saddles are r²SCAN+rVV10's. The slab is periodic in its plane, so two bonded atoms may be printed a cell apart.", "the path's start": "Ir49 -0.02 6.25 12.61; Ir50 -1.35 8.61 12.60; Ir53 2.72 6.24 12.64; Ir54 1.37 8.63 12.56; Ir58 4.08 8.64 12.60; Ir65 1.97 7.60 14.80; F66 2.86 5.83 14.80; F67 1.24 9.18 15.51; F68 3.73 8.56 14.72; F69 0.28 6.52 14.70; F70 -1.37 8.62 14.51", "the saddle": "Ir49 -0.03 6.22 12.60; Ir50 -1.30 8.61 12.62; Ir53 2.73 6.24 12.64; Ir54 1.37 8.66 12.52; Ir58 4.05 8.64 12.62; Ir65 1.59 7.58 14.74; F66 2.87 6.12 14.89; F67 1.29 8.10 16.52; F68 3.33 8.64 14.71; F69 0.08 6.29 14.71; F70 -0.67 8.69 14.54", "the path's end": "Ir49 -0.02 6.23 12.67; Ir50 -1.35 8.62 12.61; Ir53 2.74 6.25 12.62; Ir54 1.37 8.65 12.58; Ir58 4.06 8.62 12.54; Ir65 0.75 7.59 14.80; F66 2.47 6.55 14.74; F67 0.71 7.57 16.69; F68 1.72 9.26 15.02; F69 -0.23 5.87 14.75; F70 -1.01 8.55 14.70"}, "run_times": ["search for an adatom's site with the learned potential PET-MAD and D3(BJ), 2 runs (73 atoms): 600 to 769 s each on 16 vCPUs (AMD EPYC).", "r²SCAN+rVV10 relaxation, with the learned potential PET-MAD choosing the steps, 14 runs (67 to 73 atoms): 151 to 457 s each on 16 vCPUs (AMD EPYC, AMD EPYC 9755, Intel Xeon).", "r²SCAN+rVV10 single point, with a search for lower electronic states, 16 runs (67 to 73 atoms): 583 to 2,625 s each on 16 vCPUs (AMD EPYC, AMD EPYC 9755, Intel Xeon, Intel Xeon 6975P-C).", "r²SCAN+rVV10 relaxations of a molecule in the DFT code, from several shapes and spins (6 atoms): 830 s on 8 vCPUs (AMD EPYC).", "starts for a second search with the learned potential PET-MAD and D3(BJ), 2 runs (73 atoms): 228 to 260 s each on 8 vCPUs (Intel Xeon).", "searches for saddles and their ends with a learned potential, and not DFT, 7 runs (73 atoms): 57 to 167 s each on one shared H100.", "single points on a second search's paths with the learned potential PET-MAD and D3(BJ), 2 runs (73 atoms): 39 to 67 s each on 4 vCPUs (Intel Xeon).", "search for the step's paths with the learned potential PET-MAD and D3(BJ), 2 runs (73 atoms): 1,184 to 1,516 s each on 16 vCPUs (Intel Xeon).", "r²SCAN+rVV10 search for saddles and their ends in the DFT code, with the learned potential PET-MAD choosing the steps (73 atoms): 5,014 s on 16 vCPUs (Intel Xeon).", "relaxations with the learned potential PET-MAD and D3(BJ) (67 atoms): 308 s on 8 vCPUs (AMD EPYC).", "r²SCAN+rVV10 relaxation of a molecule in the DFT code, with the learned potential PET-MAD choosing the steps, 2 runs (6 atoms): 204 to 269 s each on 8 vCPUs (AMD EPYC, Intel Xeon).", "r²SCAN+rVV10 single point of a molecule in the DFT code, with a search for lower electronic states, 2 runs (6 atoms): 36 to 55 s each on 8 vCPUs (AMD EPYC, Intel Xeon).", "rev-vdW-DF2 single point of a molecule in the DFT code, with a search for lower electronic states (6 atoms): 64 s on 8 vCPUs (AMD EPYC).", "RPBE single point of a molecule in the DFT code, with a search for lower electronic states (6 atoms): 28 s on 8 vCPUs (AMD EPYC).", "rev-vdW-DF2 single point, with a search for lower electronic states, 2 runs (73 atoms): 503 to 776 s each on 16 vCPUs (AMD EPYC 9755, Intel Xeon 6975P-C).", "RPBE single point, with a search for lower electronic states, 2 runs (73 atoms): 549 to 847 s each on 16 vCPUs (AMD EPYC 9755, Intel Xeon 6975P-C).", "rev-vdW-DF2 single points on 3 structures in the DFT code, with a search for lower electronic states (73 atoms): 2,058 s on 16 vCPUs (AMD EPYC 9755).", "RPBE single points on 3 structures in the DFT code, with a search for lower electronic states (73 atoms): 2,006 s on 16 vCPUs (AMD EPYC 9755).", "r²SCAN+rVV10 force constants by finite differences in the DFT code, 4 runs (67 to 73 atoms): 750 to 3,406 s each on 16 vCPUs (AMD EPYC, AMD EPYC 9755).", "r²SCAN+rVV10 force constants by finite differences in the DFT code (6 atoms): 451 s on 8 vCPUs (AMD EPYC).", "search for paths from an adatom's other sides with the learned potential PET-MAD and D3(BJ) (73 atoms): 909 s on 16 vCPUs (AMD EPYC).", "relaxations with a learned potential, and not DFT (73 atoms): 1 s on one shared H100.", "r²SCAN+rVV10 rough relaxation of a proposed saddle across its mode in the DFT code, with the learned potential PET-MAD choosing the steps, 2 runs (73 atoms): 261 to 461 s each on 16 vCPUs (AMD EPYC 9755).", "r²SCAN+rVV10 rough relaxation of a proposed minimum in the DFT code, with the learned potential PET-MAD choosing the steps (73 atoms): 255 s on 16 vCPUs (AMD EPYC 9755)."]}